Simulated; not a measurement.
{"formula": "RbH2PO4", "space_group": "P2_1/m", "property": "Seebeck coefficient against doping and temperature", "of": {"carriers": "holes"}, "method": {"name": "Boltzmann equation at a constant relaxation time, on HSE06's bands with spin–orbit coupling, as our own script fitted them to its levels and r²SCAN's", "program": "The DFT code and BoltzTraP2 26.3.1", "known_error": "In our only tests with gaps over 1 eV in r²SCAN, on three oxides and TiCoSb, whose gaps reach 2.2 eV, it fell short of all 14 measured coefficients, typically by a third."}, "notes": ["BoltzTraP2 interpolated the bands from 210 k-points that symmetry leaves distinct, and misses further points near the edges by about 1 meV.", "Each mass is that of one parabolic band with as many holes and the same conductivity or Seebeck coefficient.", "The values without an axis are for grains of all orientations side by side. In so low a symmetry the axes are the conductivity's principal ones, which are found anew at each doping and temperature.", "While one sign of carrier conducts, the coefficient depends on how the relaxation time changes with energy, and not on its length. The second set of values has scattering in proportion to the density of states, which in doped crystals missed measurements by more, nearly always falling short, and sometimes had the wrong sign.", "Doping only moves the Fermi level in the static crystal's bands, which is crude at 10²¹ per cm³. Phonon drag and polarons are left out, and whether the crystal can be so doped or so heated isn't calculated.", "The remaining notes are on the crystal's structure and ground state.", "The gap in r²SCAN is typically 20 to 30% too narrow, by our tests."], "caution": "Some of these results are doubtful; see the notes after them.", "structure": {"cell": {"a": 4.875, "b": 6.021, "c": 7.481, "beta": 107.49}, "sites": [["Rb", "2e", 0.2751, 0.25, 0.7444], ["H", "2a", 0, 0, 0], ["H", "2e", 0.6823, 0.25, 0.3718], ["P", "2e", 0.211, 0.25, 0.2451], ["O", "2e", 0.5015, 0.25, 0.4099], ["O", "2e", 0.9726, 0.25, 0.3341], ["O", "4f", 0.2126, 0.0401, 0.1262]], "relaxed_in": "r²SCAN", "starting_structure": "a calculated one from the Materials Project"}, "values": {"net_doping_per_cm3": [1e+18, 1e+19, 1e+20, 1e+21], "seebeck_coefficient_microvolt_per_K": {"300 K": [707, 508, 312, 128], "600 K": [774, 576, 378, 182], "900 K": [804, 606, 408, 209]}, "seebeck_coefficient_with_scattering_by_density_of_states_microvolt_per_K": {"300 K": [655, 457, 263, 99], "600 K": [743, 545, 348, 159], "900 K": [782, 583, 385, 188]}, "seebeck_coefficient_by_axis_microvolt_per_K": {"best conducting": {"300 K": [716, 518, 322, 138], "600 K": [780, 582, 383, 185], "900 K": [803, 604, 406, 205]}, "second": {"300 K": [694, 496, 299, 109], "600 K": [764, 566, 368, 175], "900 K": [813, 615, 417, 224]}, "third": {"300 K": [664, 466, 268, 78], "600 K": [740, 542, 345, 158], "900 K": [802, 604, 406, 218]}}, "conductivity_over_relaxation_time_1e18_per_ohm_m_s": {"300 K": [0.0054, 0.053, 0.53, 4.7], "600 K": [0.0042, 0.042, 0.42, 3.9], "900 K": [0.0034, 0.034, 0.34, 3.1]}, "conductivity_over_relaxation_time_by_axis_1e18_per_ohm_m_s": {"best conducting": {"300 K": [0.011, 0.11, 1.1, 11], "600 K": [0.0097, 0.097, 0.96, 9.1], "900 K": [0.0078, 0.078, 0.78, 7.3]}, "second": {"300 K": [0.0029, 0.029, 0.29, 2.4], "600 K": [0.0021, 0.021, 0.2, 1.8], "900 K": [0.0016, 0.016, 0.16, 1.5]}, "third": {"300 K": [0.0018, 0.018, 0.17, 1.1], "600 K": [0.00099, 0.0099, 0.096, 0.78], "900 K": [0.00072, 0.0072, 0.071, 0.64]}}, "fermi_level_below_the_valence_band_top_eV": {"300 K": [-0.15, -0.09, -0.03, 0.05], "600 K": [-0.36, -0.24, -0.12, 0.02], "900 K": [-0.58, -0.41, -0.23, -0.03]}, "conductivity_mass_in_electron_masses": {"300 K": [5.3, 5.3, 5.3, 5.9], "600 K": [6.6, 6.7, 6.7, 7.2], "900 K": [8.3, 8.3, 8.4, 9.0]}, "seebeck_mass_in_electron_masses": {"300 K": [5.2, 5.2, 5.2, 4.9], "600 K": [4.4, 4.4, 4.4, 4.1], "900 K": [3.7, 3.7, 3.7, 3.5]}, "highest_power_factor_over_relaxation_time_1e10_W_per_m_K2_s": {"300 K": 8.3, "600 K": 13, "900 K": 14}, "doping_at_that_power_factor_per_cm3": {"300 K": 6e+20, "600 K": 1e+21, "900 K": 1e+21}, "seebeck_coefficient_at_that_power_factor_microvolt_per_K": {"300 K": 166, "600 K": 182, "900 K": 209}, "gap_of_these_bands_eV": 7.07}, "ground_state": {"method": "r²SCAN", "program": "dft", "energy_above_hull_meV_per_atom": 12, "magnetic_order": "none"}, "notes_on_the_results": {"notes": ["The holes are so heavy that they may hop rather than move in bands, which the calculation assumes.", "The bands are r²SCAN's, corrected by a fit to HSE06's own levels at 52 k-points. Near the edges the fit misses a point that is left out of it by about 1 meV, on average.", "The bands have a gap of 7.07 eV, against a gap of 5.94 eV in r²SCAN with spin–orbit coupling.", "Within 0.3 eV of their top, the valence bands have maxima at the zone-boundary point k = (0.5, 0, −0.5) (one valley). Here k is in the reciprocal axes of the conventional cell. Valleys with a barrier of under 15 meV between them count as one.", "The highest power factor is sought among the dopings of 10¹⁷ to 10²¹ per cm³ that give the coefficient the carriers' own sign, and leave the Fermi level within 0.5 eV of the gap. At 600 and 900 K it is still rising at one of those limits.", "The remaining notes are on the crystal's structure and ground state.", "The crystal lies 12 meV per atom above another structure of this formula, one from the Materials Project in space group Fdd2."]}, "run_times": {"this_property": ["r²SCAN+SOC single point with band energies, 5 runs (16 atoms, 54 k-points): from 6 s (bands at 11 k-points) to 25 s (bands at 142 k-points) on 16 vCPUs, summing to 79 s.", "Gaussian-process model of a hybrid's correction to the bands, 3 runs: 1 to 2 s each on 4 vCPUs (AMD EPYC), summing to 5 s.", "HSE06+SOC single point with band energies, 2 runs (16 atoms, 24 k-points, light settings): 84 s (bands at 18 k-points) and 2.0 min (bands at 23 k-points) on 16 vCPUs (Intel Xeon).", "BoltzTraP2, band interpolation and Boltzmann transport (16 atoms, 7 bands, 210 irreducible k-points): 4 s on 4 vCPUs (AMD EPYC).", "BoltzTraP2, band interpolation and search for valleys (16 atoms, 7 bands, 210 irreducible k-points): 2 s on 4 vCPUs (AMD EPYC).", "Together these used 76 vCPU-minutes."]}}